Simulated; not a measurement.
{"formula": "Sr3Ge4", "space_group": "Immm", "property": "electric field gradients and quadrupole couplings", "method": {"name": "r²SCAN", "program": "dft", "known_error": "In our tests on 74 crystals, 83 quadrupole couplings of various elements lay typically 10% from the measured ones, and within 25% four times in five, though small ones can be far off."}, "notes": ["The gradients are for atoms at rest. Vzz is the tensor's principal value of largest size. A coupling is the size of eQVzz/h, for the isotope's tabulated quadrupole moment Q (Stone, IAEA, INDC(NDS)-0833, 2021). A site's number counts its element's sites in the structure's order."], "caution": "Some of these results are doubtful; see the notes after them.", "structure": {"cell": {"a": 4.183, "b": 4.786, "c": 19.11}, "sites": [["Sr", "2a", 0, 0, 0], ["Sr", "4j", 0.5, 0, 0.182], ["Ge", "4i", 0, 0, 0.4318], ["Ge", "4j", 0.5, 0, 0.3539]], "relaxed_in": "r²SCAN", "starting_structure": "a calculated one from the Alexandria database"}, "values": {"sites": {"Sr1": {"Vzz_1e21_V_per_m2": -1.97, "asymmetry": 0.05, "isotope": "87Sr", "quadrupole_coupling_size_MHz": 14.5, "highest_NQR_line_MHz": 2.42}, "Sr2": {"Vzz_1e21_V_per_m2": 1.73, "asymmetry": 0.47, "isotope": "87Sr", "quadrupole_coupling_size_MHz": 12.7, "highest_NQR_line_MHz": 2.08}, "Ge1": {"Vzz_1e21_V_per_m2": -11.9, "asymmetry": 0.12, "Vzz_axis": "along b", "isotope": "73Ge", "quadrupole_coupling_size_MHz": 56.6, "highest_NQR_line_MHz": 9.42}, "Ge2": {"Vzz_1e21_V_per_m2": -11.7, "asymmetry": 0.12, "Vzz_axis": "along b", "isotope": "73Ge", "quadrupole_coupling_size_MHz": 55.3, "highest_NQR_line_MHz": 9.21}}}, "ground_state": {"method": "r²SCAN", "program": "dft", "energy_above_hull_meV_per_atom": 43, "magnetic_order": "none"}, "notes_on_the_results": {"notes": ["By Löwdin's projections, Ge1's p orbital along the axis of Vzz holds 1.15 electrons, and the two across it 0.84 each on average; Ge2's p orbital along the axis of Vzz holds 1.17 electrons, and the two across it 0.89 each on average. These counts move charge from anions to cations, so they compare only between sites with like neighbours, and to about 0.03 electron. In our tests such counts followed large changes of a gradient, but not always those of about 10%.", "At Sr1 and Sr2, a coarser mesh of k-points may change the gradient by up to a quarter, or by 0.04 × 10²¹ V/m² where it is small.", "The remaining notes are on the crystal's structure and ground state.", "Another structure of this formula, one built by analogy with a form of Ca₃Ge₄, in space group P6_3/m, lies 39 meV per atom below the crystal."]}, "run_times": {"this_property": ["r²SCAN single point with electric field gradients, 2 runs (7 atoms): 15 s (1,125 k-points) and 18 s (2,160 k-points) on 16 vCPUs (Intel Xeon).", "r²SCAN single point (7 atoms, 512 k-points): 48 s on 4 vCPUs (Intel Xeon).", "Together these used 12 vCPU-minutes."]}}